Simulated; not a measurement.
{"material": "amorphous Si₄₂Al₃₉B₁₉ oxide", "family": "silicate glasses and oxynitrides", "design": {"base": "Si", "second": "Al", "second_percent": 39, "third": "B", "third_percent": 19, "fourth": null, "fourth_percent": 0, "nitrogen": 0}, "nominal_atomic_percent": {"Al": 14.39, "B": 7.01, "O": 63.1, "Si": 15.5}, "method": "One cell of this glass, which learned potentials quenched from the melt and DFT then relaxed. One cell's values scatter about the glass's. Springs kept the hot anions from pairing. So fast a quench leaves more disorder than a real glass has, and the composition may really crystallise or unmix. VASP then calculated the cells in r²SCAN+rVV10 at one k-point, without spin. A cell counts as relaxed if no force is over 0.15 eV/Å. A learned potential proposes how the ions follow a strain or a field, and directions in which it slides are pinned. That can leave one cell's modulus a fifth too high. The moduli are Voigt's averages, an upper bound. Neighbours are counted within 1.32 times the cation's usual distance to its three nearest anions, and their means are over the cations. The mean bond length averages each kind of bond's median. The formation energy is from the elements' crystals and molecules, whose runs had their own cutoff and k-meshes, with no correction. The electrons' responses are plain r²SCAN's. The spectrum is of independent electrons on a finer mesh, with the empty bands raised by HSE06's shift. Tauc's line is fitted where α is 30,000 to 200,000 per cm, and no gap is given where it ends well below the cells' lowest transitions. The index is at 633 nm, from ε∞ in a finite field, with that spectrum's dispersion.", "check_against_measurements": {"summary": "Against measurements on dense films and bulk glasses of oxides and oxynitrides, this method's mean error, and its root-mean-square error in a change, were: density 1% low and 5% (45 cases); Young's modulus 18% low and 21% (29 cases); index 1% high and 3% (34 cases); dielectric constant κ 3% low and 37% (76 cases); Tauc gap 13% low and 23% (31 cases, and 1 with no value). Over amorphous materials of all sorts, they were 1% high and 2% for 50 bond lengths, and 1% high and 13% for 53 coordination numbers. No formation energy or thermal conductivity was compared.", "properties": {"density": {"bar": "met", "least_change_taken_as_resolved": "12%"}, "Young's modulus": {"bar": "missed, with an error in a change of 21% (23% among films), against a bar of 11% and 64% for predicting no change", "least_change_taken_as_resolved": "26%"}, "refractive index": {"bar": "missed, with an error in a change of 4.1% among films, against a bar of 3.5% and 19% for predicting no change", "least_change_taken_as_resolved": "7%"}, "dielectric constant κ": {"bar": "missed, with an error in a change of 37% (45% among films), against a bar of 15% and 90% for predicting no change", "least_change_taken_as_resolved": "57%"}, "Tauc gap": {"bar": "missed, with an error in a change of 23%, against a bar of 9% and 39% for predicting no change", "least_change_taken_as_resolved": "26%"}, "mean bond length": {"bar": "missed, with an error in a change of 2.7% among films, against a bar of 2% and 22% for predicting no change", "least_change_taken_as_resolved": "4%"}, "mean coordination number": {"bar": "missed, with an error in a change of 13% (15% among films), against a bar of 10% and 69% for predicting no change", "least_change_taken_as_resolved": "17%"}}}, "atoms_in_the_cell": {"Al": 15, "B": 7, "O": 65, "Si": 16}, "density_g_per_cm3": 2.507, "youngs_modulus_gpa": 86.899, "mean_coordination": 4.0, "mean_bond_length_angstrom": 1.669, "formation_energy_ev_per_atom": -2.953, "static_dielectric_constant": 5.381, "refractive_index": 1.542, "tauc_gap_ev": 6.852, "bulk_modulus_gpa": 54.0, "shear_modulus_gpa": 35.273, "electronic_dielectric_constant": 2.35, "hse06_gap_between_levels_at_gamma_ev": 5.626, "failures": [], "structure_from_the_learned_potential": {"cubic_cell_side_angstrom": 10.933, "positions_angstrom": {"Al": [[9.088, 5.286, 0.952], [3.916, 4.687, 3.115], [6.262, 4.89, 8.286], [5.832, 9.163, 5.951], [8.051, 2.704, 1.258], [2.594, 2.586, 7.275], [2.737, 1.564, 10.563], [9.432, 0.02, 5.97], [5.356, 8.173, 9.066], [2.728, 8.756, 7.184], [3.358, 7.857, 1.859], [8.008, 2.744, 6.068], [7.616, 7.017, 10.012], [5.015, 3.511, 0.192], [6.433, 9.308, 1.081]], "B": [[3.027, 9.979, 9.493], [5.594, 1.251, 0.623], [8.374, 0.953, 8.383], [6.437, 0.81, 5.273], [3.641, 3.928, 9.269], [1.964, 3.941, 0.145], [10.288, 7.581, 10.611]], "O": [[2.577, 10.845, 10.443], [9.439, 3.676, 6.183], [1.426, 8.044, 6.315], [0.097, 0.42, 6.558], [4.339, 1.846, 0.412], [10.902, 2.262, 2.548], [5.092, 5.428, 6.865], [3.193, 7.1, 0.267], [1.503, 10.503, 4.433], [7.302, 5.868, 0.623], [10.158, 5.651, 2.229], [5.883, 0.019, 0.892], [4.073, 9.68, 6.278], [6.668, 10.426, 5.073], [6.61, 3.698, 6.694], [1.544, 2.688, 0.25], [6.522, 8.39, 10.521], [0.704, 6.433, 4.312], [8.44, 1.23, 7.014], [10.143, 8.164, 2.931], [5.186, 4.532, 1.69], [7.803, 4.552, 8.994], [1.402, 2.15, 4.609], [9.115, 3.664, 0.131], [2.774, 9.366, 2.41], [6.478, 2.39, 0.51], [8.521, 1.981, 9.267], [6.408, 8.926, 7.62], [4.269, 9.415, 9.599], [0.145, 5.67, 6.766], [2.656, 5.843, 6.007], [7.837, 4.143, 2.255], [2.479, 3.739, 2.796], [6.591, 6.291, 3.147], [1.406, 7.073, 1.889], [9.983, 8.729, 0.313], [5.059, 4.292, 4.365], [8.493, 1.354, 2.106], [8.535, 7.95, 8.787], [9.689, 0.675, 4.388], [8.806, 9.447, 6.551], [1.221, 5.059, 0.237], [5.316, 1.083, 6.122], [7.159, 1.858, 4.832], [2.629, 0.931, 6.422], [10.363, 10.577, 2.071], [3.062, 4.931, 8.458], [5.527, 7.856, 4.887], [8.142, 10.625, 8.809], [3.337, 4.172, 10.723], [3.825, 7.462, 7.823], [1.05, 3.18, 6.969], [6.157, 6.519, 9.0], [3.93, 0.218, 4.106], [5.126, 3.915, 9.351], [5.22, 8.352, 2.133], [2.217, 9.769, 8.426], [3.927, 6.529, 3.094], [3.902, 3.232, 6.413], [9.38, 6.519, 10.605], [10.311, 3.968, 8.685], [0.653, 7.366, 10.213], [3.098, 2.55, 8.98], [7.952, 9.229, 1.905], [2.285, 1.09, 2.35]], "Si": [[5.171, 4.007, 5.921], [1.535, 2.407, 2.999], [3.986, 0.29, 5.713], [5.392, 7.329, 3.419], [0.084, 6.819, 2.887], [3.59, 5.939, 7.313], [1.156, 6.542, 5.856], [9.865, 0.994, 2.825], [10.699, 4.115, 7.091], [2.607, 10.691, 3.227], [9.547, 9.204, 1.816], [6.677, 5.219, 1.975], [1.659, 6.625, 0.291], [8.962, 3.547, 9.412], [8.064, 9.2, 7.949], [1.163, 0.786, 5.463]]}}, "structure_relaxed_by_dft": {"cubic_cell_side_angstrom": 10.926, "positions_angstrom": {"Al": [[9.081, 5.277, 0.956], [3.91, 4.681, 3.113], [6.261, 4.881, 8.282], [5.825, 9.144, 5.949], [8.048, 2.7, 1.253], [2.593, 2.584, 7.284], [2.727, 1.558, 10.571], [9.436, 0.016, 5.972], [5.358, 8.164, 9.058], [2.737, 8.761, 7.177], [3.339, 7.849, 1.856], [8.005, 2.737, 6.068], [7.603, 7.003, 10.013], [5.014, 3.517, 0.19], [6.427, 9.303, 1.082]], "B": [[3.021, 9.972, 9.49], [5.59, 1.252, 0.626], [8.371, 0.943, 8.378], [6.439, 0.806, 5.267], [3.634, 3.931, 9.268], [1.96, 3.946, 0.155], [10.275, 7.585, 10.589]], "O": [[2.575, 10.83, 10.455], [9.432, 3.669, 6.192], [1.434, 8.04, 6.315], [0.1, 0.427, 6.567], [4.332, 1.85, 0.418], [10.88, 2.274, 2.551], [5.089, 5.417, 6.862], [3.198, 7.114, 0.249], [1.506, 10.5, 4.441], [7.282, 5.851, 0.611], [10.155, 5.648, 2.227], [5.882, 0.019, 0.891], [4.074, 9.679, 6.276], [6.657, 10.41, 5.072], [6.609, 3.687, 6.698], [1.541, 2.691, 0.262], [6.517, 8.38, 10.518], [0.721, 6.433, 4.299], [8.435, 1.219, 7.005], [10.149, 8.168, 2.922], [5.178, 4.519, 1.697], [7.799, 4.541, 8.994], [1.399, 2.15, 4.604], [9.115, 3.658, 0.133], [2.778, 9.359, 2.421], [6.476, 2.397, 0.503], [8.536, 1.973, 9.258], [6.41, 8.911, 7.613], [4.269, 9.407, 9.575], [0.149, 5.669, 6.756], [2.661, 5.832, 5.991], [7.84, 4.146, 2.248], [2.471, 3.746, 2.788], [6.589, 6.295, 3.138], [1.41, 7.08, 1.871], [9.99, 8.734, 0.308], [5.055, 4.282, 4.36], [8.472, 1.355, 2.116], [8.539, 7.936, 8.793], [9.68, 0.67, 4.391], [8.815, 9.435, 6.549], [1.222, 5.07, 0.23], [5.323, 1.088, 6.127], [7.157, 1.86, 4.825], [2.631, 0.936, 6.424], [10.361, 10.585, 2.064], [3.055, 4.938, 8.458], [5.502, 7.839, 4.891], [8.133, 10.609, 8.806], [3.335, 4.175, 10.726], [3.832, 7.463, 7.809], [1.051, 3.173, 6.963], [6.153, 6.511, 8.989], [3.927, 0.234, 4.107], [5.123, 3.913, 9.345], [5.215, 8.352, 2.129], [2.204, 9.766, 8.422], [3.921, 6.52, 3.082], [3.9, 3.225, 6.418], [9.361, 6.523, 10.618], [10.317, 3.977, 8.688], [0.647, 7.362, 10.179], [3.089, 2.545, 8.987], [7.95, 9.225, 1.901], [2.271, 1.093, 2.346]], "Si": [[5.171, 3.996, 5.92], [1.522, 2.415, 2.991], [3.989, 0.299, 5.716], [5.384, 7.327, 3.413], [0.092, 6.818, 2.879], [3.588, 5.937, 7.305], [1.164, 6.539, 5.844], [9.851, 0.998, 2.827], [10.699, 4.115, 7.09], [2.605, 10.691, 3.227], [9.547, 9.208, 1.809], [6.667, 5.213, 1.973], [1.661, 6.636, 0.268], [8.966, 3.541, 9.408], [8.067, 9.183, 7.944], [1.168, 0.794, 5.471]]}}, "run_times": ["melt and quench on the learned potential PET-MAD-S 1.6 (with VASP's single points, to correct its pressure), 6 runs (100 to 103 atoms): 8,913 to 9,529 s each on 4 vCPUs (AMD EPYC).", "r²SCAN+rVV10 relaxation in VASP, 6 runs (100 to 103 atoms): 268 to 798 s each on 16 vCPUs (AMD EPYC).", "r²SCAN response to a field in VASP, 4 runs (100 to 103 atoms): 903 to 1,424 s each on 16 vCPUs (AMD EPYC).", "r²SCAN+rVV10 force constants in VASP, 4 runs (100 to 103 atoms): 553 to 749 s each on 16 vCPUs (AMD EPYC).", "r²SCAN+rVV10 elastic constants in VASP, 6 runs (100 to 103 atoms): 1,011 to 1,334 s each on 16 vCPUs (AMD EPYC).", "HSE06 levels in VASP, 4 runs (100 to 103 atoms): 108 to 148 s each on 16 vCPUs (AMD EPYC).", "r²SCAN optical spectrum in VASP, 4 runs (100 to 103 atoms): 651 to 762 s each on 16 vCPUs (AMD EPYC).", "r²SCAN response to a field in VASP (again, by damped steps, as the Born charges had missed their sum rule), 2 runs (103 atoms): 1,903 to 2,141 s each on 16 vCPUs (AMD EPYC)."]}